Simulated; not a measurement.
{"formula": "Sc6MnGa5", "space_group": "Immm", "property": "Bader charges", "method": {"name": "r²SCAN, with Bader's analysis of the density", "program": "our DFT code", "known_error": "In our tests on over 100 crystals, our DFT code's and VASP's mean charges of an element differed by 0.01 e in the median, and by about 0.3 e at most, in perchlorates, where our DFT code's match a calculation with all the electrons."}, "notes": ["A Bader charge is not an oxidation state: in a salt it's usually smaller, and in an alloy it also counts how the atoms share the space.", "Our own script averages the atoms' charges, and gives any maximum of the density on a bond between two like atoms of a non-metal or metalloid to those atoms.", "Electrons between the atoms, as in an electride, count as an atom's unless the density has a maximum there.", "The remaining notes are on the crystal's structure and ground state.", "r²SCAN can give a metal moments that are too large, or that the real one lacks, and can choose the wrong order."], "values": {"mean_charges_e": {"Sc": 1.38, "Mn": -0.81, "Ga": -1.49}, "mean_basin_volumes_Å3": {"Sc": 12.3, "Mn": 22.3, "Ga": 25.8}}, "structure": {"cell": {"a": 4.69, "b": 6.764, "c": 14.182}, "sites": [["Sc", "4g", 0, 0.2553, 0], ["Sc", "8l", 0, 0.2462, 0.3311], ["Mn", "2b", 0, 0.5, 0.5], ["Ga", "2c", 0.5, 0.5, 0], ["Ga", "4i", 0, 0, 0.1564], ["Ga", "4j", 0.5, 0, 0.3329]], "relaxed_in": "r²SCAN", "starting_structure": "a calculated one from the Alexandria database"}, "ground_state": {"method": "r²SCAN", "program": "our DFT code", "energy_above_hull_meV_per_atom": 65, "magnetic_order": "ferromagnetic"}, "run_times": {"this_property": ["Our DFT code, r²SCAN single point with Bader charges (12 atoms, 576 k-points, spin-polarised): 56 s on 16 vCPUs (AMD EPYC)."]}}